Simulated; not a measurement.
{"formula": "Y8Ru3Au2", "space_group": "Cmmm", "property": "electric field gradients and quadrupole couplings", "method": {"name": "r²SCAN", "program": "dft", "known_error": "These runs use's own PAW data, which differ from the ground state's."}, "notes": ["The gradients are for atoms at rest. Vzz is the tensor's principal value of largest size. A coupling is the size of eQVzz/h, for the isotope's tabulated quadrupole moment Q (Stone, IAEA, INDC(NDS)-0833, 2021). A site's number counts its element's sites in the structure's order.", "Spin–orbit coupling is left out, which can move the gradients at and beside Au. In our tests it moved some heavy elements' by next to nothing, and Bi's in Bi₂Se₃ by over half."], "caution": "Some of these results are doubtful; see the notes after them.", "structure": {"cell": {"a": 9.764, "b": 13.879, "c": 4.871}, "sites": [["Y", "4i", 0, 0.1161, 0], ["Y", "4i", 0, 0.3814, 0], ["Y", "8q", 0.2483, 0.383, 0.5], ["Ru", "2c", 0.5, 0, 0.5], ["Ru", "4g", 0.2508, 0, 0], ["Au", "4j", 0, 0.2498, 0.5]], "relaxed_in": "r²SCAN", "starting_structure": "a calculated one from the Alexandria database"}, "values": {"sites": {"Y1": {"Vzz_1e21_V_per_m2": 1.35, "asymmetry": 0.22}, "Y2": {"Vzz_1e21_V_per_m2": -5.34, "asymmetry": 0.73}, "Y3": {"Vzz_1e21_V_per_m2": -3.87, "asymmetry": 0.09}, "Ru1": {"Vzz_1e21_V_per_m2": 3.51, "asymmetry": 0.54, "isotope": "101Ru", "quadrupole_coupling_size_MHz": 39.0, "highest_NQR_line_MHz": 11.1}, "Ru2": {"Vzz_1e21_V_per_m2": 5.89, "asymmetry": 0.02, "isotope": "101Ru", "quadrupole_coupling_size_MHz": 65.5, "highest_NQR_line_MHz": 19.7}, "Au": {"Vzz_1e21_V_per_m2": -6.19, "asymmetry": 0.5, "Vzz_axis": "along b", "isotope": "197Au", "quadrupole_coupling_size_MHz": 81.9, "highest_NQR_line_MHz": 42.6}}}, "ground_state": {"method": "r²SCAN", "program": "dft", "energy_above_hull_meV_per_atom": 66, "magnetic_order": "none"}, "notes_on_the_results": {"notes": ["At Au, a coarser mesh of k-points changes the gradient by 14%.", "By Löwdin's projections in the DFT code, Au's d orbitals hold 9.56 electrons, and dxy + dx²−y² − (dxz + dyz)/2 − dz² is +0.02, with z along the axis of Vzz. These counts move charge from anions to cations, so they compare only between sites with like neighbours, and to about 0.03 electron. A positive imbalance makes Vzz more positive, but uneven p orbitals, which aren't counted, often outweigh it.", "The gradient at Au is less sure than the known error says. Those of linear gold(I) were 11 to 38% too small, and those of square-planar gold(III) up to 1.9 mm/s off, most of all where the measured one is near zero.", "At Y1, Y2, Y3, Ru1 and Ru2, a coarser mesh of k-points may change the gradient by up to a quarter, or by 0.04 × 10²¹ V/m² where it is small."]}, "run_times": {"this_property": ["r²SCAN single point with electric field gradients (13 atoms, 600 k-points): 2.6 min on 4 vCPUs (Intel Xeon).", "r²SCAN single point with electric field gradients on a coarser k-mesh as a check (13 atoms, 250 k-points): 44 s on 4 vCPUs (Intel Xeon).", "r²SCAN single point (13 atoms, 250 k-points): 10 s on 16 vCPUs (AMD EPYC).", "Together these used 16 vCPU-minutes."]}}